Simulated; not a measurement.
{"material": "amorphous Ge₅₄Si₂₆Ti₂₀ oxide", "family": "optical oxide films and glasses", "design": {"base": "Ge", "second": "Ti", "second_percent": 20, "third": "Si", "third_percent": 26, "fourth": null, "fourth_percent": 0}, "nominal_atomic_percent": {"Ge": 18.0, "O": 66.67, "Si": 8.67, "Ti": 6.67}, "method": "The learned potential PET-MAD-S 1.6 cooled 6 melts of about 100 atoms (starting temperature 3500 to 4200 K) at 78 to 92 K/ps, with its pressure corrected to DFT's, to 45% of their starting temperature, and then to 300 K in a few ps. r²SCAN+rVV10 then relaxed each glass's atoms and volume at 0 K. Springs kept the hot anions from pairing. So fast a quench leaves more disorder than a real glass has, and the composition may really crystallise or unmix. VASP then calculated the cells in r²SCAN+rVV10 at one k-point, without spin. A cell counts as relaxed if no force is over 0.15 eV/Å. A learned potential proposes how the ions follow a strain or a field, and directions in which it slides are pinned. That can leave one cell's modulus a fifth too high. The moduli are Voigt's averages, an upper bound. Neighbours are counted within 1.32 times the cation's usual distance to its three nearest anions, and their means are over the cations. The mean bond length averages each kind of bond's median. The formation energy is from the elements' crystals and molecules, whose runs had their own cutoff and k-meshes, with no correction. The electrons' responses are plain r²SCAN's. The spectrum is of independent electrons on a finer mesh, with the empty bands raised by HSE06's shift. Tauc's line is fitted where α is 30,000 to 200,000 per cm, and no gap is given where it ends well below the cells' lowest transitions. The index is at 633 nm, from ε∞ in a finite field, with that spectrum's dispersion.", "check_against_measurements": {"summary": "Against measurements on dense films and bulk glasses of oxides and oxynitrides, this method's mean error, and its root-mean-square error in a change, were: density 1% low and 5% (45 cases); Young's modulus 18% low and 21% (29 cases); index 1% high and 3% (34 cases); dielectric constant κ 3% low and 37% (76 cases); Tauc gap 13% low and 23% (31 cases, and 1 with no value). Over amorphous materials of all sorts, they were 1% high and 2% for 50 bond lengths, and 1% high and 13% for 53 coordination numbers. No formation energy or thermal conductivity was compared.", "properties": {"density": {"bar": "met", "least_change_taken_as_resolved": "12%"}, "Young's modulus": {"bar": "missed, with an error in a change of 21% (23% among films), against a bar of 11% and 64% for predicting no change", "least_change_taken_as_resolved": "26%"}, "refractive index": {"bar": "missed, with an error in a change of 4.1% among films, against a bar of 3.5% and 19% for predicting no change", "least_change_taken_as_resolved": "7%"}, "dielectric constant κ": {"bar": "missed, with an error in a change of 37% (45% among films), against a bar of 15% and 90% for predicting no change", "least_change_taken_as_resolved": "57%"}, "Tauc gap": {"bar": "missed, with an error in a change of 23%, against a bar of 9% and 39% for predicting no change", "least_change_taken_as_resolved": "26%"}, "mean bond length": {"bar": "missed, with an error in a change of 2.7% among films, against a bar of 2% and 22% for predicting no change", "least_change_taken_as_resolved": "4%"}, "mean coordination number": {"bar": "missed, with an error in a change of 13% (15% among films), against a bar of 10% and 69% for predicting no change", "least_change_taken_as_resolved": "17%"}}}, "density_g_per_cm3": {"mean": 3.254, "standard_error": 0.066, "cells": 6}, "youngs_modulus_gpa": {"mean": 53.622, "standard_error": 3.023, "cells": 6}, "refractive_index": {"mean": 1.681, "standard_error": 0.024, "cells": 4}, "static_dielectric_constant": {"mean": 6.704, "standard_error": 0.639, "cells": 4}, "tauc_gap_ev": {"mean": 4.918, "standard_error": 0.041, "cells": 4}, "mean_coordination": {"mean": 4.185, "standard_error": 0.027, "cells": 6}, "mean_bond_length_angstrom": {"mean": 1.74, "standard_error": 0.004, "cells": 6}, "formation_energy_ev_per_atom": {"mean": -2.328, "standard_error": 0.007, "cells": 6}, "reuss_lower_bound_on_youngs_modulus_gpa": 49.244, "neighbours": {"Ge": {"O": {"number": 4.074, "median_distance_angstrom": 1.751}}, "O": {"Ge": {"number": 1.1, "median_distance_angstrom": 1.751}, "Si": {"number": 0.52, "median_distance_angstrom": 1.622}, "Ti": {"number": 0.472, "median_distance_angstrom": 1.846}}, "Si": {"O": {"number": 4.0, "median_distance_angstrom": 1.622}}, "Ti": {"O": {"number": 4.725, "median_distance_angstrom": 1.846}}}, "spectrum": {"note": "Near and below the gap it includes the defect states that so fast a quench leaves.", "photon_energy_ev": [3.9, 4.4, 4.9, 5.4, 5.9, 6.4, 6.9, 7.4, 7.9], "epsilon_2": [0.0, 0.0, 0.036, 0.268, 0.952, 1.529, 1.853, 2.024, 2.126]}, "notes_on_the_results": {"remarks": ["HSE06's highest filled and lowest empty levels at Γ, which may be a defect's, lie 4.72, 4.75, 5.22, 4.24 eV apart in the cells. It puts the six levels on each side of the gap 1.31 eV further apart, on average, than r²SCAN does.", "Tauc's line is fitted to the cells' mean r²SCAN spectrum of independent electrons, raised by that much, where α is 30,000 to 200,000 cm⁻¹. α first reaches 10,000 cm⁻¹ at 5.10 eV and 100,000 cm⁻¹ at 5.80 eV.", "The cells' own indices are 1.746, 1.641, 1.649, 1.687, and those cells' mean density is 3.218 g/cm³."]}, "run_times": ["melt and quench on the learned potential PET-MAD-S 1.6 (with VASP's single points, to correct its pressure), 6 runs (99 to 102 atoms): 3,785 to 10,207 s each on 4 vCPUs (AMD EPYC, Intel Xeon).", "r²SCAN+rVV10 relaxation in VASP, 6 runs (99 to 102 atoms): 848 to 2,842 s each on 16 vCPUs (AMD EPYC, Intel Xeon).", "r²SCAN response to a field in VASP, 4 runs (99 to 102 atoms): 1,240 to 4,559 s each on 16 vCPUs (AMD EPYC, Intel Xeon).", "r²SCAN response to a field in VASP (again, by damped steps, as the Born charges had missed their sum rule), 3 runs (99 to 102 atoms): 1,809 to 4,408 s each on 16 vCPUs (AMD EPYC, Intel Xeon).", "r²SCAN+rVV10 force constants in VASP, 4 runs (99 to 102 atoms): 1,253 to 2,084 s each on 16 vCPUs (AMD EPYC, Intel Xeon).", "r²SCAN+rVV10 elastic constants in VASP, 6 runs (99 to 102 atoms): 1,891 to 3,977 s each on 16 vCPUs (AMD EPYC, Intel Xeon).", "HSE06 levels in VASP, 4 runs (99 to 102 atoms): 318 to 375 s each on 16 vCPUs (AMD EPYC, Intel Xeon).", "r²SCAN optical spectrum in VASP, 4 runs (99 to 102 atoms): 772 to 1,516 s each on 16 vCPUs (AMD EPYC, Intel Xeon)."]}